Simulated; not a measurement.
{"material": "P-62m Pd₂Si(10-10) on Fm-3m Th(111)", "family": "joints between two conductors", "design": {"substrate": "Th", "film": "Pd2Si", "fit": 1}, "method": "One abrupt interface between two stoichiometric slabs in vacuum, at 0 K, with the film strained to the substrate. Indices are on the axes of each space group's standard setting. Each crystal was relaxed beforehand in r²SCAN+rVV10 in VASP. The learned potential PET-MAD ranked its faces and endings, and with D3 chose the arrangement, and but for magnetic metals and some other magnets set the film's thinning and inner displacements and each slab's far face, which DFT holds as they are. r²SCAN+rVV10 in our DFT code (PAW, 480 eV, dipole correction) relaxed up to 6 Å on each side of the interface, and the same atoms of each slab alone, for up to three pairs of endings. The values are those of the pair whose joined cell has the lowest energy in that DFT, once their unlike far faces are allowed for. The joined cells have the same atoms, and what one far face costs more than another is taken from single points of the same method, on slabs as wide as one repeat of the ending, which have those far faces, as the potential relaxed them, under the same top.", "check_against_measurements": {"summary": "The works were compared with published values for 30 pairs. The 6 pairs of solid elements, whose values rest on estimated surface energies, were 0.27 J/m² off (root mean square), but the 24 of a metal on a carbide, nitride or boride, mostly measured as liquid drops and then raised by 28% (the median by which the solid metals' calculated surface energies exceed their liquids' measured surface tensions), were 1.3 J/m² too high on average, and their differences hardly beat predicting none (1.15 against 1.26 J/m²). The work functions of 41 faces, nearly all of elements, were 0.31 eV off, and 0.11 eV too low on average. Works between other compounds, and the distance, are unchecked. About a fifth of the library was added after this comparison: most of its magnets, ordered alloys and semimetals, every crystal of over 24 atoms, and those with Pr, Nd or a noble gas.", "properties": {"work of separation": {"bar": "missed, with an error in a change of 1.18 J/m², against a bar of 0.45 and 1.44 for predicting no change", "least_change_taken_as_resolved": "1.45 J/m²"}, "contact potential": {"bar": "missed, with an error in a change of 0.41 eV, against a bar of 0.30 and 0.82 for predicting no change", "least_change_taken_as_resolved": "0.45 eV"}}}, "warnings": ["Nothing tests how far the two crystals would react in time, or whether this interface could be grown. Other faces, endings or oxygen contents can give very different values."], "caution": "Some of these results are doubtful; see the notes after them.", "substrate": {"formula": "Th", "space_group": "Fm-3m", "lattice_lengths_A": [5.022, 5.022, 5.022], "face": "(111)", "cells_in_the_ending": 1, "outer_planes_before_relaxing": "Th, Th at 2.9 Å", "bare_work_function_eV": null}, "film": {"formula": "Pd2Si", "space_group": "P-62m", "lattice_lengths_A": [6.466, 6.466, 3.492], "face": "(10-10)", "cells_in_the_ending": 1, "outer_planes_before_relaxing": "Pd₂Si, Pd at 1.5 Å, Si at 1.9 Å, Pd at 2.2 Å", "on_the_relaxed_bare_face": "each element's outermost atom lies at a depth of 0.0 Å for Pd and 0.1 Å for Si", "note": "The lattice lengths are the unstrained crystal's, and the bare levels the strained film's.", "bare_work_function_eV": 4.68}, "fit": "1 cell of Pd₂Si(10-10) on 2 of Th(111), with [0001] along [10-1], in 21.8 Å² and 35 atoms; the film is strained by +1.7% and −4.9% in the plane and +2.3% along its normal", "values": {"work_of_separation_J_per_m2": null, "shortest_distance_across_A": 2.96, "contact_potential_eV": null}, "standard_errors": {}, "definitions": {"work_of_separation_J_per_m2": "The energy to part the interface into two relaxed slabs, with the film still strained.", "shortest_distance_across_A": "The shortest distance between an atom of the substrate and one of the film.", "contact_potential_eV": "The film's work function less the substrate's, on the bare faces that join."}, "search": ["Pd₂Si ends, before relaxing and in one cell of its face, in Pd₂Si, Pd at 1.5 Å, Si at 1.9 Å, Pd at 2.2 Å"], "other_endings": null, "bonding": "shortest distance across 2.96 Å (Pd–Th, the film's atom first); contacts within 1.17 times their covalent radii and 0.7 Å of both atoms' shortest: Pd–Th 32.1 per nm² at 2.96–3.70 Å, Si–Th 13.7 per nm² at 3.05–3.13 Å", "structure": {"cell_A": [[3.551, 0.0, 0.0], [0.0, 6.15, 0.0], [0.0, 0.0, 40.32]], "symbols": "Th Th Th Th Th Th Th Th Pd Si Pd Pd Si Pd Pd Pd Si Pd Si Pd Pd Si Pd Pd Pd Si Pd Si Pd Pd Si Pd Pd Pd Si", "substrate_atoms": 8, "positions_from_the_learned_potential_A": [[0.0, 0.04, 7.01], [1.78, 1.03, 9.76], [3.44, 2.31, 12.69], [3.5, 5.98, 15.24], [1.78, 3.11, 7.01], [3.55, 4.11, 9.76], [1.69, 5.32, 12.49], [1.71, 2.99, 15.66], [1.71, 5.47, 33.31], [1.72, 1.64, 32.86], [3.49, 3.31, 32.6], [3.49, 0.46, 31.41], [1.72, 4.79, 31.11], [1.72, 2.51, 30.59], [3.49, 4.11, 29.09], [1.72, 0.05, 29.18], [3.49, 1.67, 29.13], [1.72, 2.46, 27.65], [1.72, 4.77, 27.23], [3.49, 0.39, 26.92], [3.49, 3.47, 25.68], [1.72, 1.69, 25.36], [1.72, 5.54, 24.94], [3.49, 1.02, 23.43], [1.72, 3.12, 23.43], [3.49, 4.74, 23.43], [1.72, 5.54, 21.94], [1.72, 1.69, 21.54], [3.49, 3.48, 21.2], [3.5, 0.37, 19.96], [1.72, 4.79, 19.65], [1.72, 2.45, 19.26], [3.49, 4.16, 17.97], [1.72, 0.08, 17.62], [3.49, 1.69, 17.78]], "relaxed_positions_A": [[0.0, 0.04, 7.01], [1.78, 1.03, 9.76], [3.55, 2.13, 12.66], [3.53, 6.06, 15.44], [1.78, 3.11, 7.01], [3.55, 4.11, 9.76], [1.77, 5.13, 12.62], [1.76, 3.01, 15.74], [1.75, 5.52, 33.51], [1.75, 1.69, 33.06], [3.53, 3.36, 32.79], [3.52, 0.51, 31.6], [1.75, 4.84, 31.31], [1.75, 2.56, 30.78], [3.52, 4.16, 29.28], [1.75, 0.1, 29.37], [3.53, 1.72, 29.32], [1.75, 2.51, 27.84], [1.75, 4.82, 27.43], [3.53, 0.44, 27.11], [3.52, 3.52, 25.87], [1.75, 1.74, 25.55], [1.75, 5.59, 25.14], [3.52, 1.07, 23.62], [1.75, 3.17, 23.62], [3.53, 4.79, 23.62], [1.75, 5.59, 22.11], [1.75, 1.74, 21.71], [3.53, 3.49, 21.4], [3.53, 0.46, 20.13], [1.75, 4.87, 19.84], [1.75, 2.54, 19.41], [3.53, 4.28, 18.14], [1.75, 0.17, 17.8], [3.53, 1.82, 17.92]], "largest_force_eV_per_A": 0.028}, "notes_on_the_results": {"warnings": ["Alone, the slab of Th has rearranged, moving an atom of Th by 1.3 Å. Its bare levels are that slab's, and the work is measured against it.", "The comparison with measurements ranked the pairs of endings by their works of separation less the learned potential's costs of cutting their faces, and wasn't repeated with this ranking."], "why_null": "Values of other_endings, bare_work_function_eV, work_of_separation_J_per_m2 and contact_potential_eV that aren't known to be sound are left out."}, "run_times": ["structure search with the learned potential PET-MAD and D3 (35 atoms): 131 s on 16 vCPUs (AMD EPYC).", "r²SCAN+rVV10 relaxation of a slab in our DFT code, 6 runs (27 to 35 atoms): 26 to 261 s each on 16 vCPUs (AMD EPYC, Intel Xeon).", "r²SCAN+rVV10 single point of a slab in our DFT code, 6 runs (27 to 35 atoms): 48 to 118 s each on 16 vCPUs (AMD EPYC).", "r²SCAN+rVV10 relaxation of a slab in our DFT code (8 atoms): 33 s on 16 vCPUs (AMD EPYC).", "r²SCAN+rVV10 single point of a slab in our DFT code (8 atoms): 28 s on 16 vCPUs (Intel Xeon).", "r²SCAN+rVV10 single points of two or three slabs that differ in their far faces, for the ranking, in our DFT code, 2 runs (27 to 36 atoms): 235 to 541 s each on 16 vCPUs (Intel Xeon)."]}